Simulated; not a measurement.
{"property": "core-level binding energies and their shifts (XPS)", "surface": "α-cristobalite SiO₂(101) with 4.9 single silanols per nm²", "species": "What this step leaves on the surface.", "step": "Inhibitor's displacement, on α-cristobalite SiO₂(101) with 4.9 single silanols per nm²: first SiMe₃(NMe₂) binds at O–H and loses NMe₂ as HNMe₂; and in this step Ti(OiPr)₄ displaces the grafted silyl group, which leaves with OiPr", "equation": "O–SiMe₃* + Ti(OiPr)₄ → O–Ti(OiPr)₃* + SiMe₃(OiPr)", "notation": "A star marks what is bound to the surface. The atoms before a grafted atom count the surface's hydrogens that its ligands have taken, and it may be bonded to more. Me is methyl, NMe₂ is dimethylamido and OiPr is isopropoxo.", "molecules": ["SiMe₃(NMe₂), (dimethylamino)trimethylsilane (DMATMS)", "Ti(OiPr)₄, tetraisopropoxotitanium (TTIP)"], "structure_from": "r²SCAN+rVV10 in our DFT code relaxed it, after a search with a learned potential. In that functional the step's energy is -0.73 eV, where a negative one is downhill. That doesn't show that the step occurs, and the product may have lower forms.", "series": ["Core levels after a step on α-cristobalite SiO₂(101) with 4.9 single silanols per nm²: first SiMe₃(NMe₂) binds at O–H and loses NMe₂ as HNMe₂; and in this step TiL₄ displaces the grafted silyl group, which leaves with L, changing the ligand L"], "slab": "The slab was cut from the bulk crystal, with two sheets of tetrahedra. Its lowest layers are held at the bulk's places, and their cut bonds are capped with H. Its top was annealed with the learned potential PET-MAD-S 1.6, and r²SCAN+rVV10 then chose among several forms. Here its cell has 67 O, 32 Si, 36 H, Ti and 9 C in all, on 1.63 nm², which makes 0.61 of the added species per nm².", "definition": "A binding energy is the energy that takes one electron out of that atom's core shell, with the other electrons relaxed and the nuclei held, as in the main line of an X-ray photoelectron spectrum (XPS). It counts from the clean face's vacuum level, with the substrate's own lines held where they are on the clean face, as spectra are aligned in practice. A measured spectrum counts from the sample's Fermi level, and so lies several eV lower, so it's the distances between the lines here, the substrate's included, that compare with one. A shift is this line less the other, so that a positive one is a higher binding energy. Its initial-state part is the change in the depth of the shell's Kohn–Sham level without a hole, and its final-state part is the rest, which is negative where the hole is better screened. Satellites, multiplets and vibrations are left out.", "method": "Plane-wave PAW DFT in VASP 6.6.1, in r²SCAN, HSE06 and PBEsol, all on that one structure, with a cutoff of 450 eV, real-space projectors, Gaussian smearing of 0.05 eV, the Γ point, and the Coulomb kernel cut off across the vacuum. The PAW files are O, Si_GW, H, Ti_sv and C. Each energy is the difference of two self-consistent total energies, with and without the hole (ΔSCF). The hole is spherical and has no spin, and the rest of the core is frozen. The runs have no spin. The electron leaves the slab. Our own classical correction turns the thin slab, with a hole in every cell, into a thick solid with one hole. It treats the hole as a charge in a layered dielectric (after Komsa and Pasquarello, Phys. Rev. Lett. 110, 095505, 2013), whose permittivity is the slab's own answer to a field in r²SCAN. With a hole the bands' fillings are held, with few or no empty bands, so VASP's warnings of too few bands and of their order are expected. The energy is minimised until a step gains under 3 meV, or for at most 16 steps (twice, if those still gain over 30), in PBEsol from the ground state's orbitals, and then in each other functional from the last one's. That aims at the state which grows out of the ground state, though where the hole pulls an empty level down, electrons can drift into it. Charges are Bader's, from critic2, and count the hole's own. They're only a rough guide to a shift, since a hole makes its atom's basin swell, and the border between two atoms of one element moves easily. So a species' gain of Bader electrons overstates what the hole draws from the slab, most of all where its atom is bonded to the surface. A bond here is a distance within about 0.4 Å of the sum of two covalent radii.", "scale": "The calculation gives only differences, so each functional is made to match one measured line of each element, which no shift depends on: Ti 2p3/2 at 453.8 eV from the Fermi level in titanium (as given by the X-Ray Data Booklet), with HSE06 made to match r²SCAN on TiCl4 gas instead; O 1s at 539.9 eV in H2O gas (as given by Ozaki et al., 2016); C 1s at 290.84 eV in CH4 gas (as given by Wang and Chong, 2025); Si 2p3/2 at 107.1 eV in SiH4 gas (our estimate from the 107.3 eV that Ozaki et al., 2016 give for Si 2p, which we take for the doublet's centre). ", "known_errors": "Our lab check was on OH, water and small molecules on oxides, half of them on TiO₂. r²SCAN missed 14 measured shifts between two lines of one element in one sample by 0.30 eV on average, or 11% of their mean size (HSE06 by 0.31 eV and PBEsol by 0.29 eV), and by 1.1 at most, and had the right sign in 14 of the 14 of 0.2 eV or more. It missed 4 distances between lines of unlike elements by 0.34 eV on average, or 0.16% (HSE06 by 0.26 eV and PBEsol by 0.53 eV), and by 0.5 at most. That met our own marks. It had no case like this one, with such a species on this sort of substrate, so these values' errors may be larger. A transition metal's own line in a compound is less sure: r²SCAN missed 6 measured shifts of Ti, Cr, Fe and Co between gases by 0.45 eV on average, or 18% (HSE06 by 0.30 eV). The scale of Ti is set in a metallic crystal, and carries over to other materials less well. On such scales r²SCAN's binding energies of gases were off from measurements by -0.1 to +0.1 eV for Sn, -1.2 to -0.3 eV for Ti, -1.1 to -0.3 eV for Cr, +0.3 to +0.4 eV for Fe and +0.2 to +0.9 eV for Co (at most 0.3%), and no other element was tested. A distance between such a line and another element's has that error too, and shifts between like compounds should be surer. On the molecules by which we chose the PAW files, r²SCAN's shifts differed on average from those of all-electron PySCF, whose whole core relaxes, by 0.09 eV for Ti (3%; 3 molecules; 0.10 eV in the final-state part alone), 0.03 eV for O (2%; 8 molecules; 0.05 eV in the final-state part alone), 0.05 eV for C (1%; 10 molecules; 0.03 eV in the final-state part alone) and 0.18 eV for Si (7%; 6 molecules; 0.11 eV in the final-state part alone). In tests on a few insulators and semiconductors, a line moved by 0.03 eV on average and 0.16 at most with the holes twice as far apart, at the same coverage (21 holes, in PBEsol); by 0.03 eV on average and 0.10 at most with a thicker slab (9 holes, in PBEsol); by 0.01 eV on average and 0.08 at most with a finer k-mesh (15 holes, in PBEsol); by 0.03 eV on average and 0.13 at most with a cutoff of 600 eV and exact projectors (9 holes, in r²SCAN). Between our thin slabs of one compound, the distance of the substrate's own lines from each other varies by up to about 0.4 eV (0.7 in SrTiO₃). No shift of a surface species from a free molecule was checked against measurements, and such a one also has the error of the face's vacuum level. The lines are for this coverage, and include the field of the species in the other cells. In three PBEsol tests outside metals, a quarter of the coverage moved a line by 0.14 to 0.37 eV, or 14 to 27% of the species' change to the vacuum level. A line also depends on its structure: bonds 0.02 Å shorter moved one molecule's Hf 4f by 0.22 eV.", "substrate": {"about": "Its own lines are of a hole on one atom near the clean slab's middle, which is only 4 Å under its outermost atoms, moved by their initial-state shifts to the mean of that element's atoms there.", "binding_energy_eV": {"Si 2p3/2": {"r²SCAN": 108.64, "HSE06": 108.69, "PBEsol": 108.4}, "O 1s": {"r²SCAN": 537.97, "HSE06": 537.95, "PBEsol": 537.94}}, "electronic_permittivity_in_the_slab's_middle_in_r²SCAN": 2.2, "change_of_the_vacuum_level_from_the_clean_face's_in_r²SCAN_eV": -0.74}, "lines": [{"line": "Ti 2p3/2", "atom": "Ti1", "which_is": "Ti in C9H21O3Ti, bonded to 3 O, and to O of the surface", "atoms_like_it_with_itself": 1, "bond_lengths_ang": {"O": [1.78, 1.8, 1.83], "surface O": [1.82]}, "height_over_the_clean_face's_outermost_heavy_atom_ang": 1.4, "binding_energy_eV": {"r²SCAN": 463.21, "HSE06": 463.41, "PBEsol": 462.84}, "shifts": [{"from": "free Ti(OiPr)4's Ti bonded to 4 O", "eV": {"r²SCAN": 0.92, "HSE06": 0.94, "PBEsol": 0.86}, "initial-state_part_in_r²SCAN_eV": 1.44, "final-state_part_in_r²SCAN_eV": -0.52}], "in_r²SCAN": {"bader_charge_without_and_with_the_hole_e": [2.24, 2.03], "species'_gain_of_bader_electrons_with_the_hole": 0.3, "correction_for_the_hole's_images_already_included_eV": 2.21}}, {"line": "O 1s", "atom": "O2", "which_is": "O in C9H21O3Ti, bonded to C and Ti", "atoms_like_it_with_itself": 3, "bond_lengths_ang": {"C": [1.43], "Ti": [1.78]}, "height_over_the_clean_face's_outermost_heavy_atom_ang": 2.4, "binding_energy_eV": {"r²SCAN": 537.1, "HSE06": 537.11, "PBEsol": 537.18}, "shifts": [{"from": "the substrate's own line", "eV": {"r²SCAN": -0.87, "HSE06": -0.84, "PBEsol": -0.76}, "initial-state_part_in_r²SCAN_eV": 0.09, "final-state_part_in_r²SCAN_eV": -0.96}, {"from": "free Ti(OiPr)4's O bonded to C and Ti", "eV": {"r²SCAN": 0.77, "HSE06": 0.77, "PBEsol": 0.75}, "initial-state_part_in_r²SCAN_eV": 1.37, "final-state_part_in_r²SCAN_eV": -0.6}], "in_r²SCAN": {"bader_charge_without_and_with_the_hole_e": [-1.12, -0.68], "species'_gain_of_bader_electrons_with_the_hole": 0.15, "range_of_the_like_atoms'_initial-state_shifts_from_this_one_eV": [-0.07, 0.06], "correction_for_the_hole's_images_already_included_eV": 2.25}}, {"line": "C 1s", "atom": "C3", "which_is": "C in C9H21O3Ti, bonded to H, O and 2 C", "atoms_like_it_with_itself": 3, "bond_lengths_ang": {"H": [1.1], "O": [1.44], "C": [1.52, 1.52]}, "height_over_the_clean_face's_outermost_heavy_atom_ang": 2.5, "binding_energy_eV": {"r²SCAN": 292.15, "HSE06": 292.23, "PBEsol": 292.14}, "shifts": [{"from": "free Ti(OiPr)4's C bonded to H, O and 2 C", "eV": {"r²SCAN": 0.4, "HSE06": 0.4, "PBEsol": 0.36}, "initial-state_part_in_r²SCAN_eV": 0.91, "final-state_part_in_r²SCAN_eV": -0.51}], "in_r²SCAN": {"bader_charge_without_and_with_the_hole_e": [0.52, -0.55], "species'_gain_of_bader_electrons_with_the_hole": 0.1, "range_of_the_like_atoms'_initial-state_shifts_from_this_one_eV": [-0.06, 0.0], "correction_for_the_hole's_images_already_included_eV": 2.29}}, {"line": "C 1s", "atom": "C4", "which_is": "C in C9H21O3Ti, bonded to 3 H and C", "atoms_like_it_with_itself": 6, "bond_lengths_ang": {"H": [1.09, 1.09, 1.09], "C": [1.52]}, "height_over_the_clean_face's_outermost_heavy_atom_ang": 1.7, "binding_energy_eV": {"r²SCAN": 290.24, "HSE06": 290.27, "PBEsol": 290.22}, "shifts": [{"from": "free Ti(OiPr)4's C bonded to 3 H and C", "eV": {"r²SCAN": 0.09, "HSE06": 0.09, "PBEsol": 0.05}, "initial-state_part_in_r²SCAN_eV": 0.67, "final-state_part_in_r²SCAN_eV": -0.58}], "in_r²SCAN": {"bader_charge_without_and_with_the_hole_e": [-0.01, -1.12], "species'_gain_of_bader_electrons_with_the_hole": 0.06, "range_of_the_like_atoms'_initial-state_shifts_from_this_one_eV": [-0.14, 0.21], "correction_for_the_hole's_images_already_included_eV": 2.23}}, {"line": "O 1s", "atom": "O5", "which_is": "surface O bonded to Si, and to Ti of the species", "atoms_like_it_with_itself": 1, "bond_lengths_ang": {"Si": [1.61], "species Ti": [1.82]}, "height_over_the_clean_face's_outermost_heavy_atom_ang": -0.3, "binding_energy_eV": {"r²SCAN": 536.9, "HSE06": 536.92, "PBEsol": 536.9}, "shifts": [{"from": "the substrate's own line", "eV": {"r²SCAN": -1.07, "HSE06": -1.03, "PBEsol": -1.04}, "initial-state_part_in_r²SCAN_eV": -0.22, "final-state_part_in_r²SCAN_eV": -0.85}], "in_r²SCAN": {"bader_charge_without_and_with_the_hole_e": [-1.42, -0.83], "correction_for_the_hole's_images_already_included_eV": 2.12}}], "agreement_of_the_functionals": {"shifts_whose_sign_they_agree_on": 5, "shifts_whose_sign_they_disagree_on": 0, "other_shifts_within_0.1_eV_of_zero_in_one_or_more": 1, "their_mean_span": "0.06 eV, or 8% of the shifts' mean size"}, "clean_face's_top_atoms'_binding_energies_in_r²SCAN_eV": ["O bonded to H and Si, 0.3 Å deep: 538.52", "O bonded to 2 Si, 1.3 Å deep: 538.13", "O bonded to 2 Si, 1.9 Å deep: 538.04", "O bonded to 2 Si, 2.9 Å deep: 537.98"], "structure": {"about": "In Å, with z along the outward normal. The atoms with lines are numbered, and the rest of the species and the slab's nearest atoms follow.", "cell_ang": [[12.857, 0.0, 0.0], [-2.052, 12.692, 0.0], [0.0, 0.0, 23.0]], "atoms": ["Ti1 0.00 0.00 0.00", "O2 -1.35 -0.50 1.05", "C3 1.25 2.59 1.11", "C4 -3.02 -2.09 0.36", "O5 -0.55 -0.14 -1.73", "C 1.59 -2.13 2.43", "C 1.73 -2.33 0.93", "C 0.85 -3.44 0.39", "O 1.41 -1.10 0.26", "H 2.24 -1.33 2.77", "H 0.56 -1.89 2.68", "H 1.87 -3.05 2.95", "H 2.77 -2.54 0.67", "H 0.95 -3.52 -0.69", "H 1.14 -4.40 0.83", "H -0.20 -3.24 0.64", "C -2.75 -0.78 1.07", "C -3.49 0.38 0.43", "H -4.09 -2.32 0.38", "H -2.71 -2.04 -0.68", "H -2.49 -2.91 0.85", "H -3.02 -0.86 2.12", "H -3.21 0.48 -0.62", "H -3.26 1.32 0.94", "H -4.57 0.22 0.47", "C 2.30 3.32 0.29", "C 1.86 1.76 2.22", "O 0.47 1.75 0.24", "H 2.85 4.02 0.93", "H 1.85 3.88 -0.52", "H 3.01 2.60 -0.12", "H 0.55 3.32 1.54", "H 2.39 2.40 2.92", "H 1.09 1.22 2.77", "H 2.57 1.04 1.80", "Si -0.62 -0.80 -3.19", "H -0.34 2.80 -0.81", "H 2.66 -0.38 -0.88", "O 3.39 -3.34 -1.66", "O 3.32 0.25 -1.23", "O -0.03 0.26 -4.26", "O 0.25 -2.17 -3.23", "O 0.81 5.02 -2.68", "H 4.30 -3.14 -1.41", "O -2.13 -1.24 -3.56", "O -0.90 3.44 -1.31", "O -3.43 0.98 -3.27", "H -3.02 3.09 -1.41", "O -6.19 -3.09 -1.36", "O -4.61 -1.34 -2.69", "O 1.63 -4.33 -3.38", "O -0.89 -4.53 -2.70", "O -3.95 3.07 -1.70", "H -5.96 -4.02 -1.31", "Si 0.16 -3.73 -3.64", "O 4.54 1.92 -2.71", "Si 3.32 0.87 -2.71", "Si -0.47 4.04 -2.74", "Si -3.59 -0.57 -3.68"]}, "run_times": ["the ground state of a slab in VASP, in PBEsol and then r²SCAN and then HSE06, with its answer to a field (145 atoms): 1,703 s on 16 vCPUs (AMD EPYC).", "a core hole of a slab in VASP, in PBEsol and then r²SCAN and then HSE06, 5 runs (145 atoms): 696 to 1,204 s each on 16 vCPUs (AMD EPYC, Intel Xeon)."]}